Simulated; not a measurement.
{"title": "Br• breaking the Si–Si dimer bond of (*Si)₂(*SiH)SiBr, on Si(100)-(2×1), with one H on each dimer atom", "sort": "a radical's attack on a dimer bond", "process": "chemical etching, by neutral molecules or atoms in a vacuum, with no ions, light or solvent", "equation": "(*Si)₂(*SiH)SiBr + Br(g) → (*Si)₂SiBr₂ + *SiH•", "notation": "A star marks an atom that is bound to the rest of the solid, a dot a dangling bond, and (g) one molecule or atom in the gas.", "surface": "Si(100)-(2×1), with one H on each dimer atom. On the reacting Si atom, Br took the place of H.", "molecules": ["Br, bromine atom"], "series": [{"series": "A radical breaks one of a surface atom's bonds (the etchant: Br; the surface: Si(100)-(2×1), with one H on each dimer atom; the site: 1; the atom's end groups: Br; the atom's bonds to the solid: 3; the atom that the radical attacks: the reacting one; the kind of bond: one to the solid)", "what_changes": "the bond", "here": "to *SiH (a dimer bond)"}, {"series": "A radical breaks one of a surface atom's bonds (the etchant: Br; the atom's end groups: Br; the atom's bonds to the solid: 3; the atom that the radical attacks: the reacting one; the kind of bond: one to the solid)", "what_changes": "the surface and its site, and where an atom has unlike bonds the one that breaks", "here": "Si(100)-(2×1), with one H on each dimer atom; site 1; (*Si)₂(*SiH)SiBr; bond to *SiH (a dimer bond)"}, {"series": "A radical breaks one of a surface atom's bonds (the etchant: Br; the surface: Si(100)-(2×1), with one H on each dimer atom; the site: 1; the atom's end groups at first: Br; the atom that the radical attacks: the reacting one; the kind of bond: one to the solid; the earlier steps' gas: HBr)", "what_changes": "the number of earlier steps on that atom, and where an atom has unlike bonds the one that breaks", "here": "0, (*Si)₂(*SiH)SiBr, bond to *SiH (a dimer bond)"}, {"series": "A radical breaks one of a surface atom's bonds (the etchant: X; the surface: Si(100)-(2×1), with one H on each dimer atom; the site: 1; the bond: to *SiH (a dimer bond); the atom's end groups: X; the atom's bonds to the solid: 3; the atom that the radical attacks: the reacting one)", "what_changes": "the halogen X", "here": "Br"}], "method": {"slab": "The slab was cut from the bulk crystal, with 7 atomic layers and an H-capped back. The lowest 2 layers and their H are held. For this record DFT relaxed all but the 32 held atoms of the slab's 80 (Si₅₆H₂₃Br), in a periodic cell of 10.87 by 10.87 Å at 90° (1.18 nm²) that is 25 Å high.", "dft": "Plane-wave PAW DFT, with a cutoff of 510 eV (around which the plane waves fade out), a 2×2 mesh of k-points shifted from Γ by 0.5 and 0.5 of a step, Gaussian smearing of 0.01 eV and a dipole correction. Each gas is one molecule in a box, at the same cutoff. Structures were converged on r²SCAN+rVV10's own forces, to 0.03 eV/Å unless a doubt says otherwise, by our optimiser, in which a learned potential only chooses the next point. Each energy is then a single point with a search for lower electronic states, magnetic ones included. The values in HSE06-D3(BJ), rev-vdW-DF2 and RPBE are such single points on r²SCAN+rVV10's structures, and not those methods' own minima or saddles. RPBE has no dispersion term, so can put a state that dispersion binds, as it does a large adsorbed molecule, far too high.", "search": "Paths were searched with the potential PET-MAD (PET-MAD-S 1.6, learned from r²SCAN without spin), with D3(BJ) added. From 1 choice of reacting atoms it relaxed 96 poses with the bonds half made, tried to climb from 4 of them to saddles, and drove the bonds from 10 other starts, and found 14 paths, repeats included. One of the lowest paths was then tried in DFT. A path, or another reaction altogether, may exist. Beside those counts, a second search from 22 new starts, with another learned potential, offered DFT no further path. Paths that begin after some other reaction were refused. Products with no other broken bond were also sought from every side of the bond. In a further try DFT led the etchant to the bond along 5 open lines, which PET-MAD had helped to choose. On a line, one of the etchant's atoms was held near points 0.2 Å apart while the rest relaxed roughly, and was then let go. Saddles were sought freely from the humps of any line that ended as asked. Of 5 starts, none gave the step's new bonds with no other change, and 5 took the etchant to another atom or bond.", "warnings": "The optimiser's points go through the program's interface for dynamics, which can warn of a trajectory's energy whenever the search jumps to an unrelated structure. A real change of electronic state at a given structure shows against its single point, and is then listed as a doubt."}, "known_errors": ["For five abstractions of H from silanes and germane by H or Br atoms in the gas, whose measured activation energies are 0.03 to 0.22 eV, r²SCAN+rVV10 and HSE06-D3(BJ) gave no barrier, and CCSD(T) on r²SCAN+rVV10's paths was 67% too low, so all missed our mark. The highest step of one atom's removal didn't predict the measured activation energies of eight whole etches of Si and SiO₂, and missed our mark. Three of those, all by halogens or their atoms, had a stage for which no path to a stable product was found, and the other five were off by 0.8 eV on average (about 80%).", "In a random 44 steps with a whole barrier, a harder search from another seed moved that by a mean 0.04 eV (3%), and lowered no highest saddle by over 0.05 eV, but in two it found only a barrier 0.3 or 0.5 eV (5 or 48%) higher. Of eight with a partial or stray path, it lowered one by 1.05 eV (75% of those barriers' mean). Of 11 with no barrier, it gave a saddle in one. ", "Energies are electronic ones, extrapolated to no smearing, with no zero-point, thermal or entropy terms and no spin–orbit coupling. They hold for this slab and coverage, and the slab's size wasn't varied for this case.", "So the lack of a path doesn't show that this step is hard."], "doubts": ["Semilocal DFT spreads an unpaired electron too widely, which usually lowers a radical's barriers, and can remove them.", "Spin–orbit coupling is left out. It lowers a free halogen atom more than a bound one, so energies from the gas are too low, slightly for Cl and most for I.", "This is the flat monohydride, whereas a wafer that was last cleaned in HF is rougher and richer in H.", "Some of these results are doubtful; see the notes after them."], "reacting_bonds": {"mechanism_searched": "The radical binds to the reacting Si atom, and the bond parts. An attack on the bond's other atom is another step.", "where_the_product's_search_began": "directly", "bonds_to_form": ["Si49–Br81"], "bonds_to_break": ["Si49–Si52"]}, "outcome": "No path for this step was found, so the barrier is unknown. The search ended thus: “The etchant had already reacted where the path began.” The product is the lowest that a separate search with the potential found, relaxed by DFT.", "values": [{"quantity": "barrier", "definition": "No path was found.", "eV": null}, {"quantity": "reaction energy, with further reactions", "definition": "The energy of the surface after the step less that of the reactants apart. It's negative where the step releases energy. It isn't that of the equation as written, since other bonds have changed too (in the surface after the step, Si49–Br81 parted).", "eV": null, "withheld_because": ["The surface after the step isn't the equation's product, since Si49–Br81 parted again as it relaxed."]}], "states": {"about": "All of these are r²SCAN+rVV10's, unless a key names another method. An atom's number is its place in the cell, and a bonded neighbour is any atom within about 1.3 times the sum of the covalent radii, which at a saddle can be a mere contact. Stiff vibrations are the harmonic ones above 1300 cm⁻¹, of the atoms around the reacting bonds alone. Bader's charges are left out where their basins were doubtful, and on a slab with covalent bonds between like atoms, where their signs can mislead. Löwdin's are on another scale, and are too positive by the electrons that their orbitals miss, as their mean shows. Atoms' moments are Hirshfeld's. A slab's gap and edges are those of the whole thin slab at its k-points, surface states and underside included, so they aren't the material's own. Those points omit Γ, so they can overstate even the slab's gap, and serve only to compare states. The dipole is the whole cell's, and is positive where its positive end is on top.", "in_order": [{"state": "the surface before the step", "is": "a minimum", "lengths_Å": {"Si49–Si52": 2.41}, "stiff_vibrations_per_cm": [2165], "bonded_neighbours_Å": {"Si49": "Br80 2.25, Si41 2.35, Si48 2.35, Si52 2.41", "Si52": "H75 1.49, Si43 2.36, Si44 2.36, Si49 2.41"}, "loewdin_charges_e": {"Si49": 0.29, "Si52": 0.15, "mean of all atoms": 0.04}, "gap_eV": {"r²SCAN+rVV10": 1.67, "HSE06-D3(BJ)": 2.1}, "band_edges_from_the_vacuum_eV": {"r²SCAN+rVV10": {"highest_filled": -5.45, "lowest_empty": -3.78}, "HSE06-D3(BJ)": {"highest_filled": -5.7, "lowest_empty": -3.6}}, "dipole_e_Å": -0.1}, {"state": "the arriving gas", "is": "an atom of Br", "bonded_neighbours_Å": {"Br81": "none"}, "loewdin_charges_e": {"Br81": 0.01, "mean of all atoms": 0.01}, "moments_muB": {"molecule": 1.0, "Br81": 1.0}}, {"state": "the surface after the step", "is": "a minimum", "lengths_Å": {"Si49–Br81": 3.4, "Si49–Si52": 3.79}, "stiff_vibrations_per_cm": [2153], "bonded_neighbours_Å": {"Si49": "Br80 2.24, Si48 2.32, Si41 2.32", "Si52": "H75 1.49, Br81 2.25, Si44 2.35, Si43 2.35", "Br81": "Si52 2.25"}, "loewdin_charges_e": {"Si49": 0.25, "Si52": 0.4, "Br81": -0.17, "mean of all atoms": 0.04}, "moments_muB": {"cell": 1.0, "Si49": 0.51}, "gap_eV": {"r²SCAN+rVV10": 1.16, "HSE06-D3(BJ)": 1.52}, "band_edges_from_the_vacuum_eV": {"r²SCAN+rVV10": {"highest_filled": -5.13, "lowest_empty": -3.97}, "HSE06-D3(BJ)": {"highest_filled": -5.36, "lowest_empty": -3.84}}, "dipole_e_Å": -0.15, "other_bonds_since_the_reactants": "Si52–Br81 formed"}]}, "structures": {"about": "Positions in Å of the reacting groups and the atoms that hold them, with the vacuum along +z. The minima and saddles are r²SCAN+rVV10's. The slab is periodic in its plane, so two bonded atoms may be printed a cell apart.", "the surface before the step": "Si41 4.16 6.73 13.71; Si43 4.00 1.43 13.73; Si44 6.72 4.15 13.73; Si48 1.42 3.99 13.71; Si49 3.23 4.93 14.90; Si52 4.93 3.22 14.94; H75 5.28 2.87 16.35; Br80 2.62 5.53 16.98", "the surface after the step": "Si41 4.15 6.77 13.71; Si43 4.01 1.39 13.73; Si44 6.76 4.14 13.73; Si48 1.38 4.01 13.71; Si49 2.92 5.24 14.94; Si52 5.59 2.56 15.02; H75 6.61 1.54 15.43; Br80 1.98 6.17 16.75; Br81 4.83 3.32 17.00"}, "notes_on_the_results": {"doubts": ["By the surface after the step, Si49–Br81 parted too. The equation doesn't show that, and the energies include it.", "One of the potential's lowest adsorbed complexes reacted as DFT relaxed it, by this step or another, so there may be a way with no barrier."]}, "run_times": ["r²SCAN+rVV10 relaxation, with the learned potential PET-MAD choosing the steps, 14 runs (80 to 81 atoms): 30 to 751 s each on 16 vCPUs (AMD EPYC, Intel Xeon).", "r²SCAN+rVV10 single point, with a search for lower electronic states, 14 runs (80 to 81 atoms): 67 to 231 s each on 16 vCPUs (AMD EPYC, AMD EPYC 9755, Intel Xeon, Intel Xeon 6975P-C, Intel Xeon Platinum 8488C).", "search for the step's paths with the learned potential PET-MAD and D3(BJ), 2 runs (81 atoms): 275 to 291 s each on 16 vCPUs (AMD EPYC).", "starts for a second search with the learned potential PET-MAD and D3(BJ), 2 runs (81 atoms): 95 to 121 s each on 8 vCPUs (AMD EPYC, Intel Xeon).", "searches for saddles and their ends with a learned potential, and not DFT, 2 runs (81 atoms): 101 to 197 s each on one shared H100.", "r²SCAN+rVV10 relaxation of a molecule in the DFT code, with the learned potential PET-MAD choosing the steps (1 atoms): 67 s on 8 vCPUs (AMD EPYC).", "r²SCAN+rVV10 single point of a molecule in the DFT code, with a search for lower electronic states (1 atoms): 63 s on 8 vCPUs (AMD EPYC).", "r²SCAN+rVV10 search for saddles and their ends in the DFT code, with the learned potential PET-MAD choosing the steps, 2 runs (81 atoms): 2,593 to 5,254 s each on 16 vCPUs (Intel Xeon).", "search for the lowest product with the learned potential PET-MAD and D3(BJ), 2 runs (81 atoms): 166 to 189 s each on 16 vCPUs (AMD EPYC, Intel Xeon).", "rev-vdW-DF2 single point of a molecule in the DFT code, with a search for lower electronic states (1 atoms): 55 s on 8 vCPUs (AMD EPYC).", "RPBE single point of a molecule in the DFT code, with a search for lower electronic states (1 atoms): 26 s on 8 vCPUs (AMD EPYC).", "HSE06-D3(BJ) single point of a molecule in the DFT code, with a search for lower electronic states (1 atoms): 24 s on 8 vCPUs (AMD EPYC).", "rev-vdW-DF2 single point, with a search for lower electronic states, 3 runs (80 to 81 atoms): 72 to 81 s each on 16 vCPUs (AMD EPYC, Intel Xeon).", "RPBE single point, with a search for lower electronic states, 3 runs (80 to 81 atoms): 44 to 51 s each on 16 vCPUs (AMD EPYC, Intel Xeon, Intel Xeon 6975P-C).", "HSE06-D3(BJ) single point, with a search for lower electronic states, 3 runs (80 to 81 atoms): 13 to 21 s each on one H100.", "r²SCAN+rVV10 force constants by finite differences in the DFT code, 4 runs (80 to 81 atoms): 235 to 1,135 s each on 16 vCPUs (AMD EPYC, AMD EPYC 9755).", "r²SCAN+rVV10 force constants by finite differences in the DFT code (1 atoms): 67 s on 8 vCPUs (AMD EPYC).", "single points on a second search's paths with the learned potential PET-MAD and D3(BJ) (81 atoms): 31 s on 4 vCPUs (AMD EPYC).", "search for open lines to the bond with the learned potential PET-MAD and D3(BJ) (81 atoms): 348 s on 16 vCPUs (Intel Xeon).", "r²SCAN+rVV10 search for a direct attack in the DFT code, with the learned potential PET-MAD choosing the steps, 5 runs (81 atoms): 908 to 1,742 s each on 16 vCPUs (AMD EPYC, Intel Xeon).", "search for an intact product with the learned potential PET-MAD and D3(BJ) (81 atoms): 319 s on 16 vCPUs (AMD EPYC)."]}